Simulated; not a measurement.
{"formula": "Fe(CO3)(O2)", "space_group": "P1", "property": "refractive index and optical absorption", "method": {"name": "r²SCAN+U+rVV10 by independent particles, moved to HSE06's gap, without excitons, local fields, phonons or spin–orbit coupling", "program": "dft", "known_error": "We have no test on magnets, and in our tests on 54 other crystals with direct gaps over 1.2 eV, it missed the refractive index measured below the gap by 3% on average."}, "notes": ["In a magnet one shift for all transitions is crude, and those within an ion's own shell, which colour many such crystals, are missing.", "Local fields, which are strong in an O–O pair, would lower the index most along its bond, and can halve the birefringence.", "The onsets share the error of HSE06's gap. In our tests on 44 magnetic insulators of 3d metals, HSE06 missed the measured gap, mostly an edge of absorption, by 0.7 eV on average, and was usually too wide.", "The remaining notes are on the crystal's structure and ground state.", "In our tests on oxides, the gap in r²SCAN with a U missed measured ones by 0.5 eV on average, and was about as often too wide as too narrow.", "r²SCAN+U+rVV10 can choose the wrong magnetic order, or give one to a crystal that really has none."], "caution": "The crystal's structure or ground state is in some doubt; see the notes after the results.", "structure": {"cell": {"a": 3.808, "b": 4.425, "c": 4.564, "alpha": 82.5, "beta": 78.27, "gamma": 88.47}, "sites": [["Fe", "1a", 0, 0, 0], ["C", "1a", 0.4916, 0.4894, 0.0027], ["O", "1a", 0.0568, -0.0061, 0.5478], ["O", "1a", 0.2974, 0.3828, 0.8462], ["O", "1a", 0.4948, 0.7866, 1.0041], ["O", "1a", 0.681, 0.3273, 0.1605], ["O", "1a", 0.8998, 0.7897, 0.4408]], "relaxed_in": "r²SCAN+U+rVV10 (U = 2.5 eV on Fe)", "starting_structure": "a calculated one from the Alexandria database"}, "values": {"refractive_index_at_long_wavelengths": 1.95, "electronic_permittivity": 3.81, "refractive_index_at_589_nm": 2.06, "refractive_index_at_589_nm_by_polarisation": {"at 28° from a": 1.86, "at 18° from b": 1.98, "at 16° from c": 2.32}, "birefringence_at_long_wavelengths": 0.364, "birefringence_at_589_nm": 0.463, "abbe_number": 9.0, "onset_of_direct_absorption_at_1_per_μm_eV": 2.99, "onset_above_band_gap_eV": 0.03, "onset_of_direct_absorption_at_10_per_μm_eV": 3.45, "direct_absorption_at_589_nm_per_μm": 0, "efficiency_of_an_ideal_solar_cell_0.5_μm_thick_by_direct_absorption_percent": 4.4}, "ground_state": {"method": "r²SCAN+U+rVV10", "program": "dft", "energy_above_hull_meV_per_atom": 165, "magnetic_order": "antiferromagnetic"}, "notes_on_the_results": {"notes": ["Every transition is moved up by 1.37 eV, which makes the least direct gap 2.99 eV, as in HSE06. The band gap in HSE06 is 2.96 eV, and without phonons nothing is absorbed between the two.", "The transition across r²SCAN+U+rVV10's least direct gap is weak: its Kane energy 2|p|²/m is 0.02 eV, as a mean over polarisations. No transition at that point up to 3.0 eV higher has a mean Kane energy of 1 eV.", "The polarisations' onsets lie close together: their spread, from where one reaches 1 per μm to where all do, is 0.02 eV.", "Up to 10 eV, the mean ε₂, smoothed, has 6 peaks, of which the lowest in energy and the most prominent are 5.5 at 3.5 eV, 4.0 at 4.4 eV, 2.8 at 7.3 eV and 2.0 at 9.1 eV.", "Sunlight (AM1.5G) offers 2.1 mA/cm² above the band gap of 2.96 eV, of which a film 500 nm thick on a mirror, with no reflection at its front, absorbs 1.8. With only the radiative loss of a perfect absorber with that gap, a film's efficiency would be 4.4%.", "The remaining notes are on the crystal's structure and ground state.", "The crystal's relaxation moved far from the starting structure.", "The crystal's strongest bonds, judged by their lengths, formed layers before its relaxation, and now form a three-dimensional network."]}, "run_times": {"this_property": ["HSE06 single point with band energies (14 atoms, 60 k-points, bands at 8 k-points, spin-polarised): 58 s on 16 vCPUs (AMD EPYC).", "r²SCAN+U+rVV10 single point with independent-particle optics, 2 runs (14 atoms, 280 k-points, spin-polarised): 49 s (1 k-point for the optics, 30 empty bands) and 6.8 min (46 empty bands) on 16 vCPUs (AMD EPYC).", "Together these used 2.3 vCPU-hours."]}}